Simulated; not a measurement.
{"material": "amorphous SiO₂/largely crystalline HfO₂ with an oxide layer of 50% Gd and 50% Y", "family": "dipole layers between amorphous silica and largely crystalline hafnia", "design": {"dopant": "Y", "codopant": "Gd", "share": 50}, "added_cations_1e14_per_cm2": {"Gd": 3.63, "Y": 3.63}, "method": "Learned potentials made this structure. NEP89 quenched the two films, and PET-MAD relaxed them, and then, with every mass set to 25 u, melted the middle of the stack at 5000 K, held it at 3200 K for 4.5 ps, cooled it to 1400 K in 9 ps and then to 100 K, and relaxed it. r²SCAN in VASP at 420 eV (PAW, Γ point, dipole correction) then relaxed it for up to 12 steps, towards 0.12 eV/Å. Atoms tagged 0 stayed where the potentials put them, and those tagged 2 moved as one body. A threshold shift is the vacuum step of a blank, which is the same stack with a layer of HfO₂, less this stack's. The learned potential is poor for open 4f shells, so it melted Y in place of Gd, and only the DFT relaxation tells the two apart. There Gd is trivalent, with its 4f electrons held in the core, so their levels are left out of the gap. Our DFT code has no PAW file of Eu, Gd or Yb with 4f in the core, so VASP calculated these cells. The undoped ones are our DFT code's.", "check_against_measurements": "This method missed its check: for six elements, differences between mean shifts were 0.32 V off, where 0.25 was allowed and predicting no change gives 0.44. That supports a large change's direction, and not its size. The other quantities are unchecked. Measured with Gd alone, in other stacks: about −0.35 V from a cap of unknown dose, though +0.11 V without the gate's silicon overlayer (Caraveo-Frescas et al., Applied Physics Letters, 2012). Measured with Y alone, in other stacks: −0.14 V for 0.1 nm of its oxide, and −0.22 V for 0.7 nm (Zheng et al., IEEE Transactions on Electron Devices, 2022).", "limits": "There is no silicon channel, gate metal or fixed charge, and the layer was put at the interface by hand. The potentials have no explicit long-range electrostatics. PET-MAD's energies favour large dipoles more than r²SCAN's do, so it probably exaggerates differences between layers. The slab's free faces can set its gap. The melt's height is fixed by an assumed volume for each oxide, which the added thickness mostly repeats.", "note": "This is one small glass. Its step scatters from glass to glass by 0.6 to 1.2 V, depending on the layer, so only the mean of many is a prediction. A state's shares are of its weight inside VASP's PAW spheres, and another division would give other shares.", "zero_of_the_shifts": "The blank only adds HfO₂ to HfO₂, which should shift nothing, yet its vacuum step lies 0.26 ± 0.05 V from that of the stack with no layer, for an unknown cause. So the zero of these shifts is unsure by about that much, and those from the blank were mostly more negative than the measured ones.", "threshold_shift_of_all_cells_V": {"mean": -0.5, "standard_error": 0.072, "cells": 128, "mean_from_the_stack_with_no_layer": -0.236}, "r2SCAN": {"vacuum_step_hafnia_less_silica_eV": -2.105, "slab_gap_eV": 3.874, "highest_filled_state_shares": {"Si": 0.0, "O": 0.97, "Hf": 0.0, "Y": 0.01, "Gd": 0.02}, "lowest_empty_state_shares": {"Si": 0.0, "O": 0.15, "Hf": 0.85, "Y": 0.0, "Gd": 0.0}, "threshold_shift_V": 0.193, "largest_force_left_eV_per_angstrom": 0.207, "dopants": {"Gd": {"effective_coordination_number": 5.15, "oxygen_bond_angstrom": 2.283, "share_of_its_oxygens_on_Si": 0.55, "share_of_its_oxygens_on_Hf": 0.45}, "Y": {"effective_coordination_number": 5.39, "oxygen_bond_angstrom": 2.275, "share_of_its_oxygens_on_Si": 0.84, "share_of_its_oxygens_on_Hf": 0.16}}, "Si_O_Si_bridges": 38, "oxygens_on_one_Si": 20, "O_O_bonds": 0}, "structure_from_the_learned_potentials": {"cell_angstrom": [10.5, 10.5, 29.0], "elements": "Si Si O O O O Si Si O Si Si Si O O Si O O O O O Si Si Si O Si Si O O Si Si O Si O O O O O Si Si O O O O O O O O O O O Si O Si O O O Si O O O Si O O O O O O O O Si Si O O O O O O O O Hf Hf O Hf Hf O O Hf O O Hf Hf O O O Hf O O O O O O O Hf O O Hf Hf Hf Hf O O Hf Hf O O O Hf Hf O O O O O O Hf O O Hf Hf O O O O Hf O O Hf O O O Hf O Hf O O Y O O O O Y O O O Y O Gd O O Y O Gd Gd Gd", "tags": "01010001011101111101010101100000111011110001101110110101101000011001101012222211222222211221121212121111111222211221222111212212121221111122111111111111111111111111", "positions_angstrom": [[0.085, 1.847, 6.135], [0.208, 9.234, 9.623], [5.733, 1.923, 8.797], [0.183, 4.827, 12.204], [9.48, 2.924, 5.504], [9.494, 8.159, 6.075], [8.336, 3.964, 6.13], [3.258, 1.276, 15.671], [6.788, 7.422, 5.845], [3.566, 2.53, 11.384], [6.914, 0.86, 9.244], [1.81, 10.41, 11.827], [6.843, 3.628, 5.556], [0.769, 5.485, 9.714], [8.148, 2.414, 14.216], [6.926, 0.651, 10.846], [4.749, 8.002, 9.478], [0.734, 10.142, 13.004], [8.656, 5.58, 6.026], [8.479, 7.196, 12.938], [0.212, 9.227, 6.426], [10.115, 4.866, 10.699], [4.4, 2.756, 8.402], [8.679, 5.676, 10.754], [8.275, 7.118, 6.507], [7.775, 8.55, 9.207], [2.477, 1.427, 11.753], [4.267, 8.167, 5.063], [3.259, 9.254, 5.814], [3.869, 7.798, 8.182], [1.657, 8.867, 5.702], [5.261, 3.991, 5.817], [1.039, 10.393, 10.366], [9.106, 9.294, 9.754], [1.764, 1.695, 15.256], [4.216, 2.88, 5.192], [2.759, 6.537, 11.216], [6.14, 0.733, 12.233], [7.705, 6.67, 11.596], [3.653, 2.985, 9.811], [1.594, 2.156, 5.586], [10.28, 0.24, 5.939], [2.362, 7.375, 8.61], [6.239, 6.017, 11.974], [3.032, 9.364, 12.098], [8.092, 7.309, 8.127], [8.36, 1.471, 8.931], [0.772, 4.156, 14.78], [9.747, 2.079, 14.238], [3.715, 9.208, 7.384], [0.437, 2.649, 15.261], [6.866, 9.811, 8.649], [5.203, 6.975, 5.742], [7.158, 1.288, 13.43], [8.313, 3.641, 7.711], [7.191, 7.876, 10.592], [4.591, 6.184, 15.046], [0.012, 2.103, 7.736], [0.624, 7.9, 10.447], [4.516, 6.73, 7.182], [3.172, 1.799, 5.863], [5.078, 5.465, 5.117], [3.427, 1.845, 7.474], [10.347, 2.57, 16.76], [9.777, 3.444, 9.972], [3.462, 0.288, 5.306], [4.916, 3.97, 7.429], [0.579, 6.94, 14.071], [5.567, 9.788, 12.615], [9.313, 2.744, 8.604], [1.716, 6.781, 9.996], [0.502, 9.185, 8.044], [3.928, 7.174, 13.875], [4.283, 4.346, 22.124], [1.806, 2.59, 23.882], [4.616, 6.096, 23.936], [9.865, 2.588, 23.936], [1.807, 6.093, 23.882], [3.092, 0.921, 18.487], [9.115, 6.035, 18.208], [3.173, 9.592, 22.409], [7.055, 9.594, 23.88], [5.76, 7.842, 23.51], [0.509, 4.338, 23.511], [4.283, 0.844, 22.125], [1.755, 7.843, 21.923], [0.508, 7.839, 23.51], [8.749, 6.234, 16.241], [8.174, 2.618, 20.283], [0.511, 0.839, 23.511], [8.424, 9.591, 22.408], [0.022, 7.427, 18.694], [5.491, 6.196, 19.989], [9.535, 0.84, 22.124], [4.217, 2.725, 18.509], [7.006, 7.839, 21.923], [4.265, 1.085, 14.393], [1.806, 9.591, 23.882], [5.99, 9.305, 15.467], [7.057, 6.094, 23.883], [5.344, 4.442, 18.235], [0.591, 9.85, 19.341], [6.702, 4.377, 19.795], [7.583, 2.391, 15.71], [5.682, 0.672, 18.045], [1.592, 8.011, 19.773], [1.592, 4.224, 19.814], [3.172, 6.095, 22.409], [5.758, 0.842, 23.511], [4.615, 9.592, 23.935], [7.053, 2.591, 23.88], [4.21, 9.634, 18.428], [7.13, 7.851, 16.225], [9.866, 6.089, 23.933], [1.755, 4.342, 21.925], [2.95, 9.595, 20.303], [8.422, 2.589, 22.41], [8.423, 6.09, 22.408], [4.613, 2.595, 23.937], [8.146, 9.551, 20.205], [2.946, 2.669, 20.309], [7.992, 4.258, 18.23], [9.533, 4.338, 22.125], [5.684, 2.533, 19.912], [3.173, 2.594, 22.408], [7.005, 0.841, 21.924], [0.448, 2.374, 19.66], [5.758, 4.343, 23.512], [9.341, 2.757, 18.447], [7.003, 4.343, 21.926], [7.909, 7.794, 18.172], [1.756, 0.844, 21.924], [9.534, 7.841, 22.121], [6.669, 7.87, 19.813], [3.406, 10.23, 16.29], [2.56, 6.107, 20.151], [6.923, 0.811, 19.756], [4.159, 2.329, 16.522], [4.284, 7.844, 22.122], [9.865, 9.589, 23.935], [1.735, 0.86, 19.889], [8.11, 6.09, 20.164], [4.077, 6.116, 18.388], [5.58, 9.599, 19.978], [4.275, 4.735, 14.418], [9.48, 5.429, 14.224], [10.479, 4.667, 18.766], [3.452, 3.907, 12.18], [5.48, 7.92, 17.951], [6.187, 6.446, 15.152], [4.044, 9.37, 14.254], [8.398, 0.936, 18.289], [7.84, 3.852, 13.514], [5.103, 2.029, 11.921], [4.654, 7.84, 11.506], [3.834, 6.337, 16.439], [2.134, 5.454, 13.229], [8.811, 9.018, 15.887], [2.861, 4.305, 18.309], [5.639, 4.142, 12.925], [2.943, 7.973, 18.353], [9.947, 8.694, 13.887], [9.357, 9.449, 18.143], [6.067, 0.963, 15.919]]}, "structure_after_r2SCAN": {"cell_angstrom": [10.5, 10.5, 29.0], "elements": "Si Si O O O O Si Si O Si Si Si O O Si O O O O O Si Si Si O Si Si O O Si Si O Si O O O O O Si Si O O O O O O O O O O O Si O Si O O O Si O O O Si O O O O O O O O Si Si O O O O O O O O Hf Hf O Hf Hf O O Hf O O Hf Hf O O O Hf O O O O O O O Hf O O Hf Hf Hf Hf O O Hf Hf O O O Hf Hf O O O O O O Hf O O Hf Hf O O O O Hf O O Hf O O O Hf O Hf O O Y O O O O Y O O O Y O Gd O O Y O Gd Gd Gd", "tags": "01010001011101111101010101100000111011110001101110110101101000011001101012222211222222211221121212121111111222211221222111212212121221111122111111111111111111111111", "positions_angstrom": [[0.085, 1.847, 6.135], [0.161, 9.3, 9.603], [5.733, 1.923, 8.797], [0.108, 4.892, 12.186], [9.48, 2.924, 5.504], [9.494, 8.159, 6.075], [8.336, 3.964, 6.13], [3.011, 1.57, 15.573], [6.788, 7.422, 5.845], [3.57, 2.662, 11.336], [6.914, 0.866, 9.221], [1.829, 10.567, 11.706], [6.843, 3.628, 5.556], [0.664, 5.59, 9.704], [7.982, 2.624, 14.096], [6.906, 0.652, 10.828], [4.759, 8.006, 9.463], [0.964, 10.291, 13.048], [8.656, 5.58, 6.026], [8.331, 7.352, 12.913], [0.212, 9.227, 6.426], [10.031, 4.925, 10.683], [4.4, 2.756, 8.402], [8.6, 5.743, 10.777], [8.275, 7.118, 6.507], [7.734, 8.562, 9.171], [2.44, 1.582, 11.623], [4.267, 8.167, 5.063], [3.259, 9.254, 5.814], [3.869, 7.798, 8.182], [1.657, 8.867, 5.702], [5.261, 3.991, 5.817], [0.894, 10.524, 10.354], [9.063, 9.3, 9.742], [1.477, 1.864, 15.243], [4.216, 2.88, 5.192], [2.706, 6.592, 11.206], [6.09, 0.842, 12.183], [7.594, 6.735, 11.575], [3.668, 3.118, 9.777], [1.594, 2.156, 5.586], [10.28, 0.24, 5.939], [2.362, 7.375, 8.61], [6.134, 6.1, 11.981], [3.065, 9.533, 11.844], [8.092, 7.309, 8.127], [8.369, 1.465, 8.93], [0.52, 4.318, 14.84], [9.537, 2.187, 14.252], [3.715, 9.208, 7.384], [0.164, 2.815, 15.298], [6.852, 9.829, 8.597], [5.203, 6.975, 5.742], [7.073, 1.428, 13.378], [8.313, 3.641, 7.711], [7.123, 7.932, 10.559], [4.394, 6.504, 14.975], [0.012, 2.103, 7.736], [0.642, 8.014, 10.466], [4.516, 6.73, 7.182], [3.172, 1.799, 5.863], [5.078, 5.465, 5.117], [3.427, 1.845, 7.474], [10.001, 2.72, 16.776], [9.732, 3.492, 9.968], [3.462, 0.288, 5.306], [4.916, 3.97, 7.429], [0.478, 7.099, 13.953], [5.492, 9.926, 12.633], [9.313, 2.744, 8.604], [1.671, 6.84, 9.985], [0.502, 9.185, 8.044], [3.797, 7.464, 13.758], [3.737, 4.837, 21.922], [1.26, 3.081, 23.679], [4.069, 6.586, 23.733], [9.319, 3.079, 23.734], [1.261, 6.584, 23.68], [2.483, 1.429, 18.243], [8.612, 6.476, 18.063], [2.626, 10.083, 22.206], [6.509, 10.085, 23.678], [5.214, 8.332, 23.308], [-0.037, 4.829, 23.309], [3.737, 1.334, 21.922], [1.209, 8.334, 21.721], [-0.038, 8.33, 23.308], [8.577, 6.579, 16.061], [7.664, 3.077, 20.091], [-0.035, 1.33, 23.309], [7.877, 10.082, 22.206], [-0.605, 7.91, 18.646], [4.992, 6.616, 19.882], [8.989, 1.331, 21.921], [3.697, 3.192, 18.323], [6.46, 8.33, 21.721], [4.044, 1.371, 14.309], [1.26, 10.082, 23.679], [5.805, 9.602, 15.428], [6.511, 6.585, 23.681], [4.796, 4.927, 18.093], [0.052, 10.34, 19.176], [6.159, 4.857, 19.604], [7.256, 2.827, 15.521], [5.084, 1.13, 17.995], [1.027, 8.502, 19.588], [1.08, 4.694, 19.605], [2.626, 6.586, 22.206], [5.212, 1.332, 23.309], [4.068, 10.083, 23.733], [6.507, 3.082, 23.678], [3.646, 10.086, 18.337], [7.142, 8.167, 15.737], [9.32, 6.58, 23.731], [1.209, 4.833, 21.723], [2.405, 10.093, 20.11], [7.876, 3.08, 22.207], [7.877, 6.581, 22.206], [4.066, 3.086, 23.734], [7.624, 10.003, 19.968], [2.414, 3.14, 20.122], [7.473, 4.72, 18.05], [8.987, 4.828, 21.922], [5.157, 3.025, 19.737], [2.627, 3.085, 22.206], [6.459, 1.332, 21.722], [-0.106, 2.875, 19.548], [5.212, 4.834, 23.31], [8.808, 3.208, 18.3], [6.457, 4.834, 21.723], [7.292, 8.231, 17.777], [1.209, 1.335, 21.721], [8.988, 8.332, 21.919], [6.133, 8.351, 19.614], [3.215, 10.542, 16.221], [2.029, 6.589, 19.968], [6.351, 1.27, 19.598], [3.84, 2.721, 16.368], [3.738, 8.335, 21.92], [9.319, 10.08, 23.733], [1.186, 1.368, 19.685], [7.58, 6.601, 19.958], [3.579, 6.64, 18.28], [5.078, 10.106, 19.907], [4.053, 5.028, 14.418], [9.374, 5.608, 14.13], [9.959, 5.106, 18.551], [3.432, 3.999, 12.189], [4.744, 8.376, 18.124], [6.001, 6.678, 15.03], [3.833, 9.652, 14.132], [7.74, 1.422, 18.034], [7.788, 4.032, 13.309], [5.085, 2.139, 11.859], [4.603, 7.937, 11.491], [3.581, 6.801, 16.314], [2.045, 5.585, 13.19], [8.756, 9.361, 15.57], [2.327, 4.748, 18.115], [5.511, 4.294, 13.036], [2.269, 8.452, 18.12], [9.944, 8.905, 13.676], [8.854, 9.942, 17.928], [5.824, 1.29, 15.933]]}, "run_times": ["melt and quench of 2 cells with the learned potential PET-MAD, 64 runs (164 atoms): 1,919 to 4,267 s each on 4 vCPUs (AMD EPYC, Intel Xeon).", "r²SCAN relaxation in VASP, 128 runs (164 atoms): 941 to 3,904 s each on 16 vCPUs (AMD EPYC, Intel Xeon).", "HSE06 single point in VASP, 4 runs (164 atoms): 1,253 to 2,311 s each on 16 vCPUs (AMD EPYC, Intel Xeon)."]}